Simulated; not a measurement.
{"formula": "YWN3", "space_group": "P2_1/m", "property": "phonon spectrum", "method": {"name": "harmonic phonons by finite displacements in r²SCAN", "program": "The DFT code for the forces and phonopy 4.13 for the interpolation, with our own scripts for the force constants and sums", "known_error": "In our tests of r²SCAN on insulators without moments, the highest optical frequency at Γ, without any longitudinal shift, was typically 1.3% from the measured one (91 crystals) and the entropy at 298 K 1.2% (62), with nine in ten within about 6 and 4%, but one soft polar mode was 30% too low."}, "notes": ["The force constants are from frozen waves at 10 distinct wavevectors, on a superlattice that is at least 11 Å across.", "The LO–TO splitting is from Born charges and ε∞ found by perturbation theory with r²SCAN.", "The optical frequencies at Γ are without the shift of the longitudinal modes.", "The sums over the modes are given whether or not the crystal survives to each temperature, and leave out anharmonicity and thermal expansion.", "An instability between the calculated wavevectors could be missed, as could a weak one to a uniform strain.", "The Debye temperature is that of a Debye spectrum with the same mean frequency, and can lie far from the usual one, which rests on the sound waves.", "Wavevectors q are in the reciprocal axes of the conventional cell.", "The values leave out spin–orbit coupling.", "The remaining notes are on the crystal's structure and ground state.", "The gap in r²SCAN is typically 20 to 30% too narrow, by our tests."], "caution": "Some of these results are doubtful; see the notes after them.", "values": {"has_imaginary_modes": false, "highest_frequency_cm-1": 964, "optical_frequencies_at_gamma_cm-1": [80, 89, 100, 125, 162, 163, 177, 222, 224, 242, 301, 339, 370, 378, 402, 408, 439, 464, 510, 578, 580, 582, 713, 759, 803, 909, 962], "highest_longitudinal_frequency_at_gamma_cm-1": 964, "frequencies_at_zone_boundary_cm-1": {"q = (0, 0, 1/2)": [23, 59, 64, 67, 102, 113, 117, 146, 165, 179, 207, 232, 273, 287, 351, 362, 387, 412, 415, 426, 503, 548, 585, 585, 639, 700, 765, 803, 961, 964], "q = (1/2, 0, 1/2)": [42, 63, 75, 101, 103, 114, 138, 144, 161, 168, 208, 250, 295, 307, 350, 369, 374, 428, 433, 447, 454, 481, 524, 580, 584, 803, 849, 872, 902, 945], "q = (1/2, 0, 0)": [53, 68, 71, 97, 113, 129, 130, 134, 146, 186, 231, 231, 295, 303, 351, 375, 390, 409, 429, 436, 464, 475, 553, 581, 587, 803, 868, 879, 884, 938], "q = (1/2, 1/2, 1/2)": [89, 89, 117, 117, 146, 146, 191, 191, 226, 226, 241, 241, 304, 304, 329, 329, 408, 408, 429, 429, 501, 501, 542, 542, 745, 745, 802, 802, 958, 958], "q = (0, 1/2, 0)": [102, 102, 134, 134, 142, 142, 171, 171, 208, 208, 256, 256, 296, 296, 299, 299, 407, 407, 422, 422, 496, 496, 566, 566, 741, 741, 781, 781, 962, 962], "q = (1/2, 1/2, 0)": [102, 102, 139, 139, 146, 146, 165, 165, 227, 227, 240, 240, 312, 312, 363, 363, 373, 373, 418, 418, 492, 492, 555, 555, 746, 746, 802, 802, 958, 958], "q = (0, 1/2, 1/2)": [107, 107, 113, 113, 144, 144, 177, 177, 214, 214, 256, 256, 283, 283, 327, 327, 384, 384, 428, 428, 482, 482, 574, 574, 741, 741, 781, 781, 962, 962]}, "dispersion_cm-1": {"(ζ, 0, 0)": {"ζ = 0": [0, 0, 0, 80, 89, 125, 125, 162, 163, 177, 222, 231, 254, 301, 339, 370, 393, 402, 408, 439, 487, 510, 580, 582, 599, 759, 803, 868, 916, 962], "ζ = 1/4*": [34, 42, 73, 79, 106, 124, 131, 150, 154, 182, 220, 231, 263, 312, 343, 378, 388, 401, 420, 438, 475, 499, 568, 583, 584, 803, 805, 875, 908, 953], "ζ = 1/2": [53, 68, 71, 97, 113, 129, 130, 134, 146, 186, 231, 231, 295, 303, 351, 375, 390, 409, 429, 436, 464, 475, 553, 581, 587, 803, 868, 879, 884, 938]}, "(0, ζ, 0)": {"ζ = 0": [0, 0, 0, 80, 89, 100, 125, 162, 163, 177, 222, 224, 242, 301, 349, 370, 378, 402, 439, 464, 468, 510, 578, 580, 713, 759, 803, 824, 909, 962], "ζ = 1/4*": [70, 73, 97, 124, 125, 140, 157, 173, 173, 192, 229, 235, 260, 285, 333, 345, 378, 408, 431, 453, 462, 520, 550, 573, 726, 759, 799, 805, 944, 958], "ζ = 1/2": [102, 102, 134, 134, 142, 142, 171, 171, 208, 208, 256, 256, 296, 296, 299, 299, 407, 407, 422, 422, 496, 496, 566, 566, 741, 741, 781, 781, 962, 962]}, "(0, 0, ζ)": {"ζ = 0": [0, 0, 0, 80, 89, 104, 125, 162, 163, 177, 222, 231, 254, 301, 339, 370, 397, 402, 408, 439, 510, 548, 580, 582, 630, 714, 759, 803, 962, 963], "ζ = 1/4*": [11, 40, 58, 74, 75, 120, 121, 154, 164, 178, 212, 231, 262, 297, 348, 358, 397, 408, 410, 432, 506, 549, 583, 583, 634, 708, 762, 803, 962, 964], "ζ = 1/2": [23, 59, 64, 67, 102, 113, 117, 146, 165, 179, 207, 232, 273, 287, 351, 362, 387, 412, 415, 426, 503, 548, 585, 585, 639, 700, 765, 803, 961, 964]}}, "density_of_states": {"bin_width_cm-1": 50, "percent_of_modes": [1, 8, 13, 9, 8, 6, 5, 7, 10, 5, 4, 5, 1, 1, 3, 4, 3, 1, 3, 4]}, "mean_frequency_cm-1": 393, "mean_frequency_by_element_cm-1": {"Y": 177, "W": 189, "N": 533}, "debye_temperature_of_the_mean_frequency_K": 754, "widest_gap_cm-1": 0, "zero_point_energy_meV_per_atom": 73.1, "vibrational_free_energy_meV_per_atom": {"50 K": 73, "100 K": 71, "200 K": 61, "298 K": 45, "600 K": -41, "1000 K": -209}, "vibrational_entropy_J_per_K_mol_atoms": {"50 K": 1.5, "100 K": 5.3, "200 K": 13.1, "298 K": 19.6, "600 K": 34.1, "1000 K": 46.1}, "isochoric_heat_capacity_J_per_K_mol_atoms": {"50 K": 3.3, "100 K": 8.0, "200 K": 14.5, "298 K": 18.2, "600 K": 22.6, "1000 K": 24.0}, "isochoric_specific_heat_at_298_K_J_per_g_K": 0.289, "mean_on_site_force_constant_N_per_m": {"Y": 193, "W": 650, "N": 280}, "rms_displacement_along_one_axis_at_298_K_Å": null, "rms_displacement_along_one_axis_at_0_K_Å": null, "rms_displacement_by_axis_at_298_K_Å": null}, "structure": {"cell": {"a": 5.714, "b": 3.633, "c": 7.924, "beta": 108.28}, "sites": [["Y", "2e", 0.2015, 0.25, 0.3998], ["W", "2e", 0.3847, 0.25, 0.8197], ["N", "2e", 0.0728, 0.25, 0.6539], ["N", "2e", 0.5612, 0.25, 0.6637], ["N", "2e", 0.6324, 0.25, 0.0904]], "relaxed_in": "r²SCAN", "starting_structure": "a calculated one from the Materials Project"}, "ground_state": {"method": "r²SCAN", "program": "dft", "energy_above_hull_meV_per_atom": 36, "magnetic_order": "none"}, "notes_on_the_results": {"notes": ["No mode is imaginary at the wavevectors that were calculated. Between them the interpolation dips to 6i cm⁻¹ in a few modes, which is probably its own error.", "The zone's boundary is listed only where a wave doubles the cell. The softest mode there has 43% of its kinetic energy on W, 43% on Y and 14% on N, and moves the atoms mostly along a.", "The spectrum has no gap wider than 6 cm⁻¹.", "The displacements are unsettled and may be far off, and the sums at 50 to 200 K are less sure than the rest, since they rest on the longest waves, which the interpolation makes too soft.", "The dispersion's lines are in the reciprocal axes of the conventional cell, and run from Γ up to the wave that doubles the primitive cell. A point with * is interpolated, which is least sure for the lowest branches, and can make a real mode imaginary. At ζ = 0 the longitudinal modes have their shift for that direction. Here the interpolation may well make the lowest modes too soft.", "The remaining notes are on the crystal's structure and ground state.", "The crystal lies 36 meV per atom above another structure of this formula, one from our own calculations in space group Pnma."]}, "run_times": {"this_property": ["r²SCAN single point, 21 runs (10 atoms, 144 k-points): 14 to 29 s each on 4 vCPUs (AMD EPYC), summing to 8.2 min.", "r²SCAN single point, 92 runs: from 11 s (20 atoms, 72 k-points) to 44 s (40 atoms, 36 k-points) on 16 vCPUs (AMD EPYC), summing to 32 min.", "r²SCAN DFPT permittivity and Born charges with their ground state (10 atoms, 96 k-points, further k-points of its own for the field's response): 18 s on 16 vCPUs (AMD EPYC).", "phonopy, phonon spectrum and thermal properties from given force constants (10 atoms): 3 s on 4 vCPUs (AMD EPYC).", "phonopy, phonon density of states from given force constants (10 atoms): 3 s on 4 vCPUs (AMD EPYC).", "phonopy, phonon dispersion from given force constants (10 atoms): 1 s on 4 vCPUs (AMD EPYC).", "Together these used 9.3 vCPU-hours."]}}